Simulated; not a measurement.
{"formula": "Ti5B2Se", "space_group": "I4/mcm", "property": "magnetic ground state among collinear orders", "method": {"name": "r²SCAN", "program": "dft", "known_error": "On metals with no moment on V to Ni or in an f shell in our tests, it told rightly whether a magnet has a net moment or is an antiferromagnet in 4 of 7, gave moments to 7 of 18 that have no magnetic order, and made weak magnets' moments several times too large. Its competing phases and elements may have used any of our builds. Put on one zero, their energies agreed within 0.13 meV per atom in nine of ten, but about one magnetic run in fifty ended in another state."}, "notes": ["The moments are spins alone, and a site's is that within a sphere whose radius is about 0.4 of its atom's shortest bond.", "A label such as Ti1 counts that element's sites, in the structure's order.", "r²SCAN can give a metal moments that are too large, or that the real one lacks, and can choose the wrong order."], "caution": "Some of these results are doubtful; see the notes after them.", "structure": {"cell": {"a": 6.066, "c": 11.54}, "sites": [["Ti", "4c", 0, 0, 0], ["Ti", "16l", 0.1712, 0.6712, 0.1344], ["B", "8h", 0.3899, 0.8899, 0], ["Se", "4a", 0, 0, 0.25]], "relaxed_in": "r²SCAN", "starting_structure": "a calculated one from the Alexandria database"}, "values": {"magnetic_order": "antiferromagnetic", "kind_of_order_is_decided_in_this_method": true, "net_moment_μB_per_formula_unit": 0.0, "site_moments_μB": {"Ti1": [0.52, -0.52], "Ti2": [0.14, -0.14]}, "list_of_orders": [{"order": "the ground state's order (spins opposed in none of the Ti1–Ti1 pairs at 4.29 Å, all at 5.77 Å and none at 6.07 Å)", "energy_meV_per_magnetic_atom": -4.3}, {"order": "parallel spins", "energy_meV_per_magnetic_atom": 0}, {"order": "spins opposed in half of the Ti1–Ti1 pairs at 4.29 Å, all at 5.77 Å and half at 6.07 Å", "energy_meV_per_magnetic_atom": 10.9}, {"order": "spins opposed in half of the Ti1–Ti1 pairs at 4.29 Å, none at 5.77 Å and all at 6.07 Å", "energy_meV_per_magnetic_atom": 12.6}]}, "ground_state": {"method": "r²SCAN", "program": "dft", "energy_above_hull_meV_per_atom": 28}, "notes_on_the_results": {"notes": ["By their coarse meshes of k-points, the list's energies can be several meV off.", "Spins are parallel out to 4.29 Å, and opposed in all of the Ti1–Ti1 pairs at 5.77 Å and in none at 6.07 Å. The spins form alternating (001) layers, 5.8 Å apart. The pairs that Se bridges at over 140° are Ti–Se–Ti at 5.77 Å (180°), all opposed.", "This is the lowest state found from nine collinear starts. The list's distances and energies, per magnetic atom, are from rougher runs with fewer k-points, on the structure relaxed from parallel spins. With the two compared states relaxed and with the full k-points, this state lies 6.4 meV per magnetic atom below parallel spins. The list leaves out further states, from +12.9 up. The atoms that count as magnetic here are 1/5 of the Ti."]}}